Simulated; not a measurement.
{"formula": "K2NiFe(CN)6", "space_group": "Fm-3m", "property": "electronic permittivity and Born charges", "method": {"name": "HSE06 perturbation theory, with the ions held, on the structure from r²SCAN, in its magnetic order", "program": "dft", "known_error": "In our tests of HSE06 on 15 magnetic insulators, beside four in which it gave no value or didn't finish, the electronic permittivity was typically 6% from the measured one, and no crystal's mean error was much over 10%, except in two compounds of Eu, whose values were 20 and 51% too high."}, "notes": ["The indices and the reflectance, at normal incidence, hold well below the gap and above the vibrations, and the polarisability is by Clausius and Mossotti's relation.", "Tensors have x along a and y in the plane of a and b, and a Born tensor is that of the atom at its site's listed position, with a row for each direction of the field.", "The remaining notes are on the crystal's structure and ground state.", "r²SCAN can choose the wrong magnetic order, or give one to a crystal that really has none."], "caution": "Some of these results are doubtful; see the notes after them.", "values": {"electronic_permittivity": 2.77, "refractive_index": 1.66, "principal_refractive_indices": [1.665, 1.665, 1.665], "birefringence": 0.0, "reflectance_below_the_gap": 0.062, "electronic_polarisability_Å3_per_formula_unit": 23.2, "electronic_permittivity_tensor": [[2.77, 0, 0], [0, 2.77, 0], [0, 0, 2.77]], "born_charges_e": [{"site": "K", "mean": 1.22}, {"site": "Ni", "mean": 2.09}, {"site": "Fe", "mean": -2.35}, {"site": "C", "mean": 0.75, "tensor": [[1.83, 0, 0], [0, 0.2, 0], [0, 0, 0.2]]}, {"site": "N", "mean": -1.11, "tensor": [[-2.08, 0, 0], [0, -0.62, 0], [0, 0, -0.62]]}]}, "structure": {"cell": {"a": 10.159}, "sites": [["K", "8c", 0.25, 0.25, 0.25], ["Ni", "4a", 0, 0, 0], ["Fe", "4b", 0.5, 0.5, 0.5], ["C", "24e", 0.3156, 0, 0], ["N", "24e", 0.2007, 0, 0]], "relaxed_in": "r²SCAN", "starting_structure": "a calculated one from the Materials Project"}, "ground_state": {"method": "r²SCAN", "program": "dft", "energy_above_hull_meV_per_atom": 87, "magnetic_order": "ferromagnetic", "kind_of_order_is_decided_in_this_method": false}, "notes_on_the_results": {"notes": ["The structure's stability wasn't tested in HSE06. In r²SCAN a vibration at Γ is imaginary, at 71i cm⁻¹.", "The remaining notes are on the crystal's structure and ground state.", "The magnetic order is undecided, since the lowest states are too close to rank with confidence. The spins lie 7.2 Å or more apart and hardly couple, so they would be paramagnetic at all but the lowest temperatures.", "The gap depends on the order: in r²SCAN and on the same k-points, another state, with opposed spins and no net moment, has a gap that is 0.09 eV wider.", "Without a U, the gap in r²SCAN of a compound with moments on an open d shell can be several times too narrow."]}, "run_times": {"this_property": ["HSE06 single point (16 atoms, 2×2×2 k-mesh, spin-polarised): 14 s on 16 vCPUs (AMD EPYC).", "HSE06 DFPT permittivity and Born charges with their ground state (16 atoms, 2×2×2 k-mesh, further k-points of its own for the field's response, spin-polarised): 70 s on 16 vCPUs (AMD EPYC).", "Together these used 22 vCPU-minutes."]}}